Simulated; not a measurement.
{"material": "amorphous SiO₂/largely crystalline HfO₂ with an oxide layer of Zr, at 3.6×10¹⁴ cations/cm²", "family": "thinner and thicker dipole layers between amorphous silica and largely crystalline hafnia", "design": {"dopant": "Zr", "codopant": null, "share": 50, "cations": 4}, "added_cations_1e14_per_cm2": {"Zr": 3.63}, "method": "Learned potentials made this structure. NEP89 quenched the two films, and PET-MAD relaxed them, and then, with every mass set to 25 u, melted the middle of the stack at 5000 K, held it at 3200 K for 4.5 ps, cooled it to 1400 K in 9 ps and then to 100 K, and relaxed it. r²SCAN at 500 eV (PAW, Γ point, dipole correction) then relaxed it for up to 12 steps, towards 0.12 eV/Å. Atoms tagged 0 stayed where the potentials put them, and those tagged 2 moved as one body. The undoped stacks' and crystalline oxides' values were calculated beforehand in the DFT code, with the same PAW files. A threshold shift is the vacuum step of a blank, which is the same stack with a layer of HfO₂, less this stack's. The blank's layer has as many cations as this one. What HSE06 adds to the blank is taken from a blank with eight. No cell was tested for whether bonds still join the silica to the hafnia.", "check_against_measurements": "At this dose the method failed its check. With La, Al and Y, mean shifts from the blank were 0.165 V off, where predicting no shift gives 0.166, though the three came out in the measured order. From the stack with no layer, which wasn't the check's zero, they were 0.05 V off. The measured values were interpolated or scaled from other doses, and the other elements and quantities are unchecked at this one. No measured shift was compared for Zr.", "limits": "There is no silicon channel, gate metal or fixed charge, and the layer was put at the interface by hand. The potentials have no explicit long-range electrostatics. PET-MAD's energies favour large dipoles more than r²SCAN's do, so it probably exaggerates differences between layers. The slab's free faces can set its gap. The melt's height is fixed by an assumed volume for each oxide, which the added thickness mostly repeats.", "note": "This is one small glass. Its step scatters from glass to glass by 0.6 to 1.2 V, depending on the layer, so only the mean of many is a prediction. A state's shares are as the DFT code divides it among the atoms, and another division would give other shares.", "zero_of_the_shifts": "The blank only adds HfO₂ to HfO₂, which should shift nothing, yet its vacuum step lies 0.21 ± 0.05 V from that of the stack with no layer, for an unknown cause. So the zero of these shifts is unsure by about that much, and those from the blank were mostly more negative than the measured ones. This layer's mean shift is negative from the blank and positive from the stack with no layer, so the calculation doesn't show which way it moves a threshold.", "threshold_shift_of_all_cells_V": {"mean": -0.005, "standard_error": 0.066, "cells": 126, "mean_from_the_stack_with_no_layer": 0.207}, "r2SCAN": {"vacuum_step_hafnia_less_silica_eV": -2.525, "slab_gap_eV": 3.818, "highest_filled_state_shares": {"O": 0.94, "Si": 0.03, "Hf": 0.02, "Zr": 0.0}, "lowest_empty_state_shares": {"O": 0.4, "Si": 0.0, "Hf": 0.57, "Zr": 0.02}, "threshold_shift_V": 1.861, "largest_force_left_eV_per_angstrom": 0.561, "dopants": {"Zr": {"effective_coordination_number": 5.09, "oxygen_bond_angstrom": 2.065, "share_of_its_oxygens_on_Si": 0.47, "share_of_its_oxygens_on_Hf": 0.58}}, "Si_O_Si_bridges": 41, "oxygens_on_one_Si": 14, "O_O_bonds": 0}, "structure_from_the_learned_potentials": {"cell_angstrom": [10.5, 10.5, 28.0], "elements": "O O O O O O O O O Si O O Si Si O Si Si Si O O O O O O O Si O O O O O Si O O O O O O O O O O Si Si Si O Si O O O Si O O O Si Si O O Si Si Si O Si O Si Si O O Si O Si Si O Hf O O Hf Hf Hf O O Hf Hf O O O O Hf O O O O Hf Hf Hf Hf Hf O O O O Hf Hf O O O Hf O Hf O O O Hf Hf O O Hf O O Hf O Hf O O O Hf Hf O O O O O O Hf O O O O O O O O O O Zr O O O Zr O O Zr O O Zr O", "tags": "011011101101010001010010001001110010000111001101111111010001000001001111211122121221111211221111112221122222122211212222221212211111221222121111111111111111", "positions_angstrom": [[2.528, 2.356, 7.767], [2.74, 8.097, 10.806], [8.277, 10.104, 10.398], [9.384, 2.866, 5.494], [10.197, 2.064, 13.761], [0.125, 3.915, 11.762], [1.675, 8.613, 17.127], [5.701, 1.542, 8.152], [4.124, 2.336, 10.249], [1.461, 7.578, 9.958], [9.777, 0.232, 5.763], [1.046, 6.145, 10.637], [1.121, 2.605, 8.541], [10.06, 7.164, 15.102], [4.651, 5.591, 5.224], [5.046, 5.304, 8.378], [5.757, 1.38, 6.539], [9.049, 8.954, 9.596], [10.267, 6.33, 7.579], [6.84, 0.389, 12.402], [6.161, 8.542, 7.881], [0.676, 4.146, 8.384], [9.832, 8.813, 15.513], [8.3, 8.687, 6.212], [2.06, 7.514, 8.365], [2.782, 2.344, 6.148], [3.363, 10.411, 10.018], [6.246, 7.569, 5.438], [6.214, 5.723, 7.346], [7.865, 7.773, 9.589], [0.026, 8.409, 10.108], [10.202, 5.377, 11.151], [2.756, 3.814, 5.46], [6.211, 10.37, 6.065], [6.79, 1.966, 10.365], [10.495, 1.789, 7.699], [9.468, 9.701, 8.218], [2.093, 6.323, 6.055], [4.251, 1.66, 5.926], [5.47, 8.819, 10.396], [1.464, 1.967, 9.97], [2.105, 5.614, 17.417], [6.706, 8.83, 6.385], [8.045, 3.649, 6.08], [3.966, 9.188, 10.917], [2.591, 1.218, 12.117], [3.29, 5.213, 6.043], [10.199, 8.196, 18.502], [9.108, 1.727, 11.406], [5.217, 6.558, 9.409], [2.872, 1.371, 10.572], [5.62, 4.015, 9.151], [3.721, 9.488, 15.225], [9.21, 6.044, 12.217], [1.117, 7.121, 7.093], [7.721, 0.914, 11.161], [1.428, 1.684, 5.499], [7.371, 4.934, 5.252], [9.78, 4.975, 8.346], [9.637, 2.824, 12.433], [6.162, 5.963, 5.741], [6.855, 2.518, 6.104], [9.676, 9.382, 6.647], [8.59, 4.231, 7.52], [10.389, 1.69, 6.067], [6.226, 7.859, 9.331], [3.717, 4.89, 7.573], [0.492, 8.458, 6.402], [6.98, 10.334, 16.339], [9.258, 5.169, 9.838], [5.536, 2.443, 9.483], [10.259, 9.171, 13.875], [3.544, 9.19, 22.776], [3.655, 4.322, 17.656], [10.484, 2.936, 18.634], [3.522, 0.335, 19.003], [1.795, 2.789, 22.346], [1.795, 8.038, 22.343], [0.246, 4.634, 17.3], [7.047, 6.749, 22.712], [5.396, 3.123, 17.44], [3.544, 5.374, 21.245], [5.295, 8.037, 22.344], [2.855, 1.699, 14.716], [0.947, 10.238, 13.982], [4.275, 9.494, 12.488], [6.929, 5.448, 19.135], [0.048, 0.124, 21.245], [3.713, 8.062, 18.401], [9.963, 1.171, 16.365], [0.043, 3.94, 22.769], [5.294, 9.504, 20.956], [1.719, 1.839, 18.651], [5.187, 1.532, 18.66], [5.348, 6.925, 18.672], [0.003, 9.792, 17.203], [6.922, 4.524, 17.145], [7.024, 7.922, 18.332], [0.046, 6.75, 22.712], [3.546, 1.5, 22.718], [1.796, 4.253, 20.954], [1.052, 2.028, 15.392], [2.93, 0.043, 13.677], [8.797, 9.508, 20.952], [1.797, 1.527, 20.764], [8.798, 6.779, 20.758], [8.795, 2.787, 22.339], [0.046, 9.191, 22.77], [8.848, 1.518, 18.51], [7.042, 3.938, 22.765], [5.292, 1.525, 20.758], [7.046, 1.498, 22.709], [8.675, 6.892, 18.698], [1.67, 7.166, 18.563], [5.295, 6.776, 20.76], [6.74, 9.107, 15.305], [5.293, 2.788, 22.339], [8.794, 4.256, 20.951], [8.8, 1.528, 20.756], [0.044, 5.373, 21.244], [1.798, 6.775, 20.76], [7.045, 0.122, 21.243], [0.066, 0.355, 19.039], [3.545, 3.941, 22.772], [5.533, 0.077, 17.182], [7.044, 5.373, 21.244], [3.545, 0.123, 21.249], [0.314, 6.403, 16.217], [8.277, 10.232, 17.378], [7.171, 4.32, 15.168], [3.75, 5.546, 19.222], [8.046, 2.836, 17.262], [1.798, 9.502, 20.952], [8.796, 8.04, 22.34], [3.45, 2.851, 19.009], [3.545, 6.748, 22.716], [0.045, 1.499, 22.715], [5.292, 4.254, 20.949], [5.182, 5.688, 17.048], [7.046, 9.189, 22.769], [7.026, 0.964, 19.221], [10.244, 3.683, 15.618], [8.579, 6.633, 14.86], [0.121, 5.748, 19.125], [3.447, 9.67, 17.096], [6.588, 7.159, 12.893], [1.793, 0.585, 16.996], [8.864, 9.362, 13.149], [8.47, 2.63, 15.106], [7.255, 1.094, 15.335], [1.944, 3.192, 16.944], [6.821, 9.107, 13.322], [0.344, 7.634, 13.733], [8.747, 5.417, 17.36], [7.724, 5.645, 13.448], [8.324, 3.556, 13.113]]}, "structure_after_r2SCAN": {"cell_angstrom": [10.5, 10.5, 28.0], "elements": "O O O O O O O O O Si O O Si Si O Si Si Si O O O O O O O Si O O O O O Si O O O O O O O O O O Si Si Si O Si O O O Si O O O Si Si O O Si Si Si O Si O Si Si O O Si O Si Si O Hf O O Hf Hf Hf O O Hf Hf O O O O Hf O O O O Hf Hf Hf Hf Hf O O O O Hf Hf O O O Hf O Hf O O O Hf Hf O O Hf O O Hf O Hf O O O Hf Hf O O O O O O Hf O O O O O O O O O O Zr O O O Zr O O Zr O O Zr O", "tags": "011011101101010001010010001001110010000111001101111111010001000001001111211122121221111211221111112221122222122211212222221212211111221222121111111111111111", "positions_angstrom": [[2.528, 2.356, 7.767], [2.697, 8.136, 10.83], [8.566, 10.294, 10.563], [9.384, 2.866, 5.494], [10.432, 2.568, 14.045], [0.138, 4.062, 11.805], [2.152, 9.364, 17.423], [5.701, 1.542, 8.152], [4.124, 2.375, 10.213], [1.466, 7.616, 9.939], [9.777, 0.232, 5.763], [1.119, 6.15, 10.563], [1.121, 2.605, 8.541], [10.564, 7.869, 15.174], [4.651, 5.591, 5.224], [5.046, 5.304, 8.378], [5.757, 1.38, 6.539], [9.064, 9.051, 9.649], [10.267, 6.33, 7.579], [6.97, 0.31, 12.584], [6.161, 8.542, 7.881], [0.676, 4.146, 8.384], [10.329, 9.453, 15.813], [8.3, 8.687, 6.212], [2.06, 7.514, 8.365], [2.782, 2.344, 6.148], [3.149, 10.513, 10.133], [6.246, 7.569, 5.438], [6.214, 5.723, 7.346], [7.77, 7.997, 9.731], [0.013, 8.403, 10.102], [10.256, 5.489, 11.122], [2.756, 3.814, 5.46], [6.211, 10.37, 6.065], [6.735, 1.885, 10.471], [10.495, 1.789, 7.699], [9.468, 9.701, 8.218], [2.093, 6.323, 6.055], [4.251, 1.66, 5.926], [5.286, 8.919, 10.39], [1.418, 2.065, 10.017], [2.516, 6.422, 17.701], [6.706, 8.83, 6.385], [8.045, 3.649, 6.08], [3.818, 9.308, 11.008], [2.692, 1.597, 12.223], [3.29, 5.213, 6.043], [10.689, 8.963, 18.801], [8.962, 1.998, 11.793], [5.227, 6.579, 9.415], [2.83, 1.521, 10.64], [5.66, 4.016, 9.15], [4.246, 10.332, 15.484], [9.427, 6.33, 12.223], [1.117, 7.121, 7.093], [7.77, 0.989, 11.334], [1.428, 1.684, 5.499], [7.371, 4.934, 5.252], [9.78, 4.975, 8.346], [9.688, 3.104, 12.684], [6.162, 5.963, 5.741], [6.855, 2.518, 6.104], [9.676, 9.382, 6.647], [8.59, 4.231, 7.52], [10.389, 1.69, 6.067], [6.133, 7.966, 9.382], [3.717, 4.89, 7.573], [0.492, 8.458, 6.402], [7.434, 11.028, 16.733], [9.267, 5.234, 9.849], [5.56, 2.44, 9.491], [10.8, 9.996, 14.231], [3.996, 10.053, 23.089], [4.093, 5.145, 17.951], [10.952, 3.73, 18.894], [3.957, 1.176, 19.293], [2.247, 3.652, 22.659], [2.248, 8.901, 22.656], [0.696, 5.408, 17.5], [7.499, 7.612, 23.025], [5.856, 3.945, 17.767], [3.996, 6.237, 21.558], [5.748, 8.9, 22.657], [3.246, 2.498, 14.751], [1.478, 11.033, 14.555], [3.978, 9.731, 12.559], [7.418, 6.263, 19.441], [0.501, 0.988, 21.558], [4.202, 8.898, 18.692], [10.391, 1.914, 16.706], [0.495, 4.803, 23.082], [5.746, 10.368, 21.269], [2.185, 2.647, 18.918], [5.642, 2.349, 18.968], [5.81, 7.751, 18.982], [0.478, 10.539, 17.498], [7.396, 5.34, 17.449], [7.484, 8.745, 18.711], [0.498, 7.613, 23.025], [3.999, 2.363, 23.031], [2.248, 5.117, 21.267], [1.516, 2.703, 15.596], [3.388, 0.694, 13.832], [9.25, 10.372, 21.265], [2.25, 2.39, 21.077], [9.251, 7.642, 21.071], [9.247, 3.65, 22.652], [0.498, 10.055, 23.083], [9.328, 2.299, 18.799], [7.495, 4.801, 23.078], [5.744, 2.388, 21.071], [7.499, 2.362, 23.022], [9.143, 7.71, 19.005], [2.182, 7.943, 18.896], [5.747, 7.64, 21.074], [7.266, 9.705, 15.811], [5.746, 3.651, 22.652], [9.247, 5.12, 21.264], [9.253, 2.392, 21.069], [0.497, 6.236, 21.557], [2.25, 7.639, 21.074], [7.498, 0.985, 21.556], [0.559, 1.147, 19.338], [3.998, 4.804, 23.085], [5.984, 0.836, 17.542], [7.497, 6.237, 21.557], [3.998, 0.986, 21.562], [0.8, 6.94, 16.149], [8.75, 10.966, 17.751], [7.699, 5.105, 15.495], [4.141, 6.417, 19.518], [8.508, 3.652, 17.601], [2.25, 10.365, 21.265], [9.249, 8.903, 22.653], [3.894, 3.699, 19.318], [3.997, 7.612, 23.029], [0.498, 2.362, 23.029], [5.745, 5.118, 21.262], [5.651, 6.499, 17.377], [7.498, 10.053, 23.082], [7.483, 1.802, 19.525], [10.701, 4.334, 15.859], [9.076, 7.496, 14.707], [0.578, 6.535, 19.405], [3.894, 10.478, 17.348], [6.854, 7.614, 13.307], [2.261, 1.373, 17.247], [9.418, 10.225, 13.51], [8.907, 3.289, 15.458], [7.667, 1.769, 15.702], [2.427, 3.968, 17.198], [7.593, 9.401, 13.866], [0.9, 8.506, 13.905], [9.216, 6.306, 17.587], [8.084, 6.122, 13.642], [8.504, 3.979, 13.439]]}, "run_times": ["melt and quench of 2 cells with the learned potential PET-MAD, 64 runs (156 atoms): 1,876 to 5,556 s each on 4 vCPUs (AMD EPYC, Intel Xeon).", "r²SCAN relaxation, 128 runs (156 atoms): 100 to 693 s each on 16 vCPUs (AMD EPYC, Intel Xeon).", "HSE06 single point, 4 runs (156 atoms): 367 to 879 s each on 16 vCPUs (AMD EPYC, Intel Xeon)."]}